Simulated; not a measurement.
{"formula": "Fe2ScOsO8", "space_group": "Cmmm", "property": "relaxed structure and formation energy", "method": {"name": "r²SCAN+U (U = 2.5 eV on Fe)", "program": "dft", "known_error": "On oxides and halides with a U in our tests, it missed measured formation enthalpies by 0.03 eV per atom and volumes by 1% on average. Its competing phases and elements may have used any of our builds. Put on one zero, their energies agreed within 0.13 meV per atom in nine of ten, but about one magnetic run in fifty ended in another state."}, "notes": ["A learned potential took the relaxation's first steps, and DFT finished it. No distortion of lower symmetry was looked for, except any that an order of spins or orbitals brings, so the crystal may be unstable against one.", "The values with spin–orbit coupling rest on a further run, with no atom moved and the spins started along c. All the others leave it out.", "The hull is built from a list of measured and predicted phases of these elements, in the same method. Most of those were relaxed by a learned potential and then loosely by DFT, which in a few left the potential's cell as it was.", "The energies of the metals with a U, and of O₂, F₂ and Cl₂, each have a shift that is fitted to measured formation enthalpies.", "A label such as O1 counts that element's sites, in the structure's order.", "Our list of phases has no other structure of this formula, so none was compared.", "Its gap is called direct or indirect in the zone of the magnetic cell, which is twice as large as the crystal's primitive cell and folds its bands.", "The magnetic orders were compared without spin–orbit coupling, which is strong on Os, and can change which is lowest.", "r²SCAN+U can choose the wrong magnetic order, or give one to a crystal that really has none."], "caution": "Some of these results are doubtful; see the notes after them.", "values": {"formation_energy_eV_per_atom": -1.906, "energy_above_hull_meV_per_atom": 63, "band_gap_eV": 0.38, "gap_is_direct": false, "least_direct_gap_eV": 0.7, "density_g_per_cm3": 6.0, "volume_Å3_per_atom": 10.96, "magnetic_order": "antiferromagnetic", "kind_of_order_is_decided_in_this_method": true, "net_moment_μB_per_formula_unit": 0.0, "formation_energy_with_spin_orbit_eV_per_atom": -1.907, "band_gap_with_spin_orbit_eV": 0.35, "dimensions_of_bonding": 3, "is_polar": false, "nearest_neighbours_Å": {"Os–O": 1.86, "Fe–O": 1.93, "Sc–O": 2.02}, "neighbours": {"Fe": "6 O (2 at 1.93, 2 at 2.00 and 2 at 2.13 Å) [FeO₆ octahedron, uneven bonds, angles 80 to 99°]", "Sc": "6 O (2 at 2.02 and 4 at 2.13 Å) [ScO₆ octahedron, angles 75 to 105°]", "Os": "6 O (2 at 1.86 and 4 at 1.90 Å) [OsO₆ octahedron, angles 86 to 94°]", "O1": "2 Fe at 1.93 Å and 1 Sc at 2.02 Å", "O2": "1 Os at 1.86 Å and 2 Fe at 2.13 Å", "O3": "1 Os at 1.90 Å, 1 Fe at 2.00 Å and 1 Sc at 2.13 Å"}, "shortest_distances_of_other_pairs_Å": {"Fe–Fe": 2.94, "Sc–Os": 3.08, "Fe–Sc": 3.58, "Fe–Os": 3.63}, "lowest_mixture_of_other_formulas": [{"formula": "Fe2O3", "space_group": "R-3c", "share_of_atoms": 0.347, "formation_energy_eV_per_atom": -1.703, "structure_is_from": "the Materials Project"}, {"formula": "OsO4", "space_group": "C2/c", "share_of_atoms": 0.278, "formation_energy_eV_per_atom": -1.141, "structure_is_from": "the Materials Project"}, {"formula": "Sc2O3", "space_group": "Ia-3", "share_of_atoms": 0.208, "formation_energy_eV_per_atom": -3.946, "structure_is_from": "the Materials Project"}, {"formula": "FeOsO4", "space_group": "P2_12_12", "share_of_atoms": 0.167, "formation_energy_eV_per_atom": -1.433, "structure_is_from": "our own calculations"}], "energy_above_that_mixture_meV_per_atom": 63}, "structure": {"cell": {"a": 6.52, "b": 6.558, "c": 6.152}, "sites": [["Fe", "4k", 0, 0, 0.2391], ["Sc", "2b", 0.5, 0, 0], ["Os", "2c", 0.5, 0, 0.5], ["O", "4g", 0.1908, 0, 0], ["O", "4h", 0.2154, 0, 0.5], ["O", "8n", 0, 0.3029, 0.2745]], "relaxed_in": "r²SCAN+U (U = 2.5 eV on Fe)", "before_relaxation": {"source": "a calculated one, made by putting other elements into a structure from the Materials Project or the Crystallography Open Database and relaxing it with the learned potential PET-OMat", "space_group": "Cmmm", "cell": {"a": 6.576, "b": 6.721, "c": 6.167}, "sites": [["Fe", "4k", 0, 0, 0.2414], ["Sc", "2b", 0.5, 0, 0], ["Os", "2c", 0.5, 0, 0.5], ["O", "4g", 0.1918, 0, 0], ["O", "4h", 0.2102, 0, 0.5], ["O", "8n", 0, 0.3046, 0.2753]]}}, "notes_on_the_results": {"notes": ["Through its 6 O, Fe shares edges with 2 Fe, and corners with 4 Sc and 4 Os. Through its 6 O, Sc shares edges with 2 Os, and corners with 8 Fe. Through its 6 O, Os shares edges with 2 Sc, and corners with 8 Fe.", "The formation energy is relative to Fe's fitted energy, hcp Sc (ferromagnetic in r²SCAN, unlike the real metal; the moments lower that metal by about 40 meV per Sc atom), hcp Os and O₂'s fitted energy.", "Occupations of the d shells' natural orbitals, out of 1 for each spin, with U = 2.5 eV on Fe: Fe, majority 1.00, 0.99 × 2, 0.98, 0.97 and minority 0.27, 0.24, 0.13, 0.11, 0.07.", "The electrons with a U may settle in several states, and this is the lowest that a search found in this cell.", "The crystal has moments on Os, which has no U, and in our tests on such compounds the gap in r²SCAN+U was typically a third of HSE06's."]}, "run_times": {"relaxation_and_ground_state": ["r²SCAN+U single point, 15 runs: from 9 s (12 atoms, 72 k-points, spin-polarised) to 74 s (24 atoms, 128 k-points, spin-polarised, light settings) on 4 vCPUs (Intel Xeon), summing to 6.4 min.", "r²SCAN+U single point, 10 runs (spin-polarised): from 14 s (24 atoms, 5×5×5 k-mesh, light settings) to 29 s (24 atoms, 108 k-points, light settings) on 16 vCPUs, summing to 3.1 min.", "r²SCAN+U single point (24 atoms, 128 k-points, spin-polarised, light settings): 3 s on one H100 GPU.", "r²SCAN+U search for the lowest filling of the orbitals, 2 runs (spin-polarised, light settings): 8 s (24 atoms, 16 k-points) and 19 s (12 atoms, 32 k-points) on 4 vCPUs (AMD EPYC 9R45).", "r²SCAN+U relaxation (12 atoms, 300 k-points, spin-polarised, 6 steps): 5 s on one H100 GPU.", "r²SCAN+U relaxation (24 atoms, 75 k-points, spin-polarised, 5 steps): 78 s on 4 vCPUs (Intel Xeon 6975P-C).", "r²SCAN+U relaxation (24 atoms, 80 k-points, spin-polarised, 7 steps): 48 s on 16 vCPUs (Intel Xeon).", "r²SCAN+U single point (24 atoms, 120 k-points, spin-polarised, light settings): 32 s on 16 vCPUs (Intel Xeon).", "r²SCAN+U single point with band energies, 2 runs (24 atoms, 392 k-points, spin-polarised): 22 s (bands at 19 k-points) and 44 s (bands at 96 k-points) on 16 vCPUs.", "r²SCAN+U single point with band energies (24 atoms, 48 k-points, bands at 11 k-points, spin-polarised): 25 s on 4 vCPUs (AMD EPYC 9R45).", "r²SCAN+U+SOC single point with band energies (24 atoms, 48 k-points, bands at 11 k-points): 21 s on 16 vCPUs (AMD EPYC 9R45).", "Together these used 2.2 vCPU-hours and 8 s of an H100."]}}